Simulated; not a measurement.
{"formula": "FeScF6", "space_group": "R-3", "property": "band gap and magnetic moments under pressure", "method": {"name": "r²SCAN+U (U = 2.5 eV on Fe), from cells of slightly less and more volume with the shape and atoms relaxed, at 0 K", "program": "dft", "known_error": "In our tests of r²SCAN on nine mostly stiff crystals without moments, the gap's dE/d ln V was on average 1.0 eV from the measured one and its dE/dP 7 meV per GPa, though a soft crystal's error per GPa can be many times that, and those tests say nothing of a magnet's slopes."}, "notes": ["The remaining notes are on the crystal's structure and ground state.", "In our tests on five chlorides and bromides, the gap in r²SCAN with a U was up to 1.5 eV too narrow. We have tested no fluoride, whose gap may be several eV too narrow.", "r²SCAN+U can choose the wrong magnetic order, or give one to a crystal that really has none."], "caution": "Some of these results are doubtful; see the notes after them.", "structure": {"cell": {"a": 5.321, "c": 13.725}, "sites": [["Fe", "3a", 0, 0, 0], ["Sc", "3b", 0, 0, 0.5], ["F", "18f", 0.0712, 0.3258, 0.0816]], "relaxed_in": "r²SCAN+U (U = 2.5 eV on Fe)", "starting_structure": "a calculated one from the Open Quantum Materials Database"}, "values": {"gap_slope_with_pressure_meV_per_GPa": -90.6, "gap_slope_with_log_volume_eV": 1.07, "least_direct_gap_slope_with_log_volume_eV": 1.07, "log_moment_slope_with_log_volume": 0.0, "hydrostatic_bulk_modulus_GPa": 11.8}, "ground_state": {"method": "r²SCAN+U", "program": "dft", "energy_above_hull_meV_per_atom": 8, "band_gap_eV": 4.24, "magnetic_order": "antiferromagnetic"}, "notes_on_the_results": {"notes": ["With 2% less and more volume (steps of 0.02 in ln V), and the shape and atoms relaxed, in the same magnetic order, the pressure changes by +0.25 and −0.22 GPa, which is a bulk modulus of 11.8 GPa. Each 1% of volume changes a by 0.53% and c by −0.06%.", "The r²SCAN+U gap changes by −20 meV when squeezed and by +23 meV when stretched, so dE/d ln V is 1.07 eV and dE/dP is −90.6 meV per GPa.", "The gap stays direct, so the least direct gap has nearly the same slope.", "The integral of the spin density's size, which is 0.63 μB per atom, changes by 0.00% when squeezed and by −0.01% when stretched, so d ln m/d ln V is 0.00.", "Its elastic constants give a hydrostatic bulk modulus of 11.1 GPa instead, so the modulus and any slopes are rough."]}, "run_times": {"this_property": ["r²SCAN+U relaxation in a fixed cell, 5 runs (16 atoms, 196 k-points, spin-polarised): from 13 s (1 step) to 26 s (4 steps) on 16 vCPUs, summing to 92 s.", "r²SCAN+U single point with band energies, 3 runs (16 atoms, 196 k-points, spin-polarised): from 9 s (bands at 27 k-points) to 20 s (bands at 28 k-points) on 16 vCPUs, summing to 41 s.", "Together these used 35 vCPU-minutes."]}}